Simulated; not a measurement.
{"defect": "a vacancy of N", "place": "6.1 Å into the Al₀.₂₅Ga₀.₇₅N from interface 2, the N face, (000-1), of Al₀.₂₅Ga₀.₇₅N under Al₂O₃", "stack": "Al₂O₃ on Al₀.₂₅Ga₀.₇₅N(0001)", "series": ["the vacancy at site 64 in a stack of Al₂O₃ on GaN(0001), and in stacks of the same bonding, by the channel's share of Al"], "model": "The clean cell has 285 atoms and is 11.5 × 11.5 Å in the plane. It repeats 13 Å of Al₀.₂₅Ga₀.₇₅N and 11 Å of amorphous Al₂O₃, with no vacuum. The cell is a periodic stack of 13 Å of Al₀.₂₅Ga₀.₇₅N(0001), at GaN's r²SCAN lattice in the plane, and 11 Å of amorphous Al₂O₃, of about 3.2 g/cm³. The alloy's Al atoms lie at random, while its band edges are those of an ordered crystal. The channel's two faces have 12 N–Al, 10 Ga–O, 4 Al–O, 3 N–H and 1 Ga–H bonds. The film has just enough oxygen to close every shell. The learned potentials NEP89 and PET-MAD melted the film and cooled it over about 110 ps, with restraints that kept the faces' chosen bonds, the layers and a small dipole, and hindered its crystallising. It was chosen from several such quenches for a clean gap and a weak field in the channel, in r²SCAN, as Al₂O₃ on GaN(0001), whose elements were then changed. r²SCAN made and undid 24 defects in it, to let it settle, and relaxed its atoms and its period. A real interface has many local structures, and this is only one model. The disorder of so small a cell leaves a built-in field of about 0.6 V/nm in the film, in HSE06, which shifts its levels with depth. The Al₂O₃ has partly ordered, following the crystal, with its O in five planes, so it is no true glass, though its band edges are taken as the glass's.", "method": "Plane-wave PAW DFT in our DFT code, with waves that fade out about a cutoff of 510 eV and end at 561, the one k-point (¼, ¼, ¼) and 0.01 eV of Gaussian smearing. The meta-GGA r²SCAN and the screened hybrid HSE06 each relaxed all the atoms, at a fixed lattice. The learned potential PET-MAD, which knows no charge, relaxed 86 starts near this site and proposed 30 forms. Rough neutral single points, and then the relaxed states' orbitals, suggested which charges could be stable with the Fermi level between about -0.2 and 4.0 eV on HSE06's scale below. No charge past ±4 was tried, nor past ±2 in a cell that differs from the clean one only by an O atom or an added H. r²SCAN relaxed the likeliest forms, and some that were built by rule, with the charge +3, +2, +1, 0, −1, −2, −3 or −4. In each charge that it held, it also relaxed any new form among the lowest two that another learned potential found from those forms and 32 or more distortions. That search had two rounds, whose starts and forms are counted together, repeats included. The second had more and other distortions, and handed up to twice as many forms to r²SCAN. HSE06 relaxed the lowest of them and further starts, with the charge +3, +2, +1, 0, −1 or −2. Each charge's lowest state was then solved again, in every functional, with a free spin and a search for lower electronic states. A charge counts only if it stays at the defect. Its periodic images are removed by this study's own solution of Komsa and Pasquarello's model, with a Gaussian charge and a fitted dipole between layers of calculated permittivity, lined up at the far atoms. As a check, HSE06 relaxed each state again in a cell of twice the area, without that search. A layer's band edges are calculated apart, in the same functional on a k-mesh, and lined up by the potential at its inner atoms. They are the bulk material's, and lack a thin layer's confinement, though a monolayer's are those of the lone sheet. A crystal's have r²SCAN's shift from spin–orbit coupling, which nothing else has, and a glass's lie in the tails of its bands. No energy has vibrations or temperature.", "known_errors": "Against 10 measured levels of dangling bonds at Si and SiC under SiO₂, HSE06 was 0.58 eV off on average (28% of the gap). That failed our check, as it did no better between like cases than predicting no change. On Si its +1/0 levels were on average 0.31 eV too low (28%), and its 0/−1 levels 0.13 eV too high (12%). On SiC those of a C adatom over a second-layer C, which may not be the measured centre, were 2.01 eV too high (62%). On the hollow site, which was tried afterwards, its +1/0 level was 0.43 eV too low (13%), and its 0/−1 level 0.92 eV too high (28%). Against 46 measured levels of main-group defects in bulk crystals, placed in the middle of such stacks' channels, HSE06 gave a value for 43, and was 0.13 eV off on average (7% of the gap). That missed our marks, but beat predicting no change between like cases. Against 24 measured levels of transition metals placed likewise, HSE06 was 0.18 eV off on average (13% of the gap). That passed our check. Against 9 measured levels in insulators, which are less surely assigned, HSE06 gave a value for 7, and was 0.54 eV off on average (8% of the insulator's calculated gap), mostly too low. That missed our marks, but beat predicting no change between like cases. Against 36 measured valence offsets at insulators, HSE06 was 0.73 eV off on average (36% of their size), mostly too low. That missed our marks, but beat predicting no change between like cases. HSE06's isotropic hyperfine couplings were a median of 22% from 9 measured ones. That missed our marks, but beat predicting no change between like cases. This stack's HSE06 barrier for holes from Al₀.₂₅Ga₀.₇₅N into amorphous Al₂O₃, at its (0001) face, is 0.77 eV (77%) under the median of 2 laboratories' measurements. This stack's HSE06 barrier for electrons from Al₀.₂₅Ga₀.₇₅N into amorphous Al₂O₃, at its (0001) face, is 0.64 eV (30%) under one laboratory's measurement. A 4×4 k-mesh moved r²SCAN's formation energies of seven defects by up to 0.03 eV (about 1%) in a stack on Si that is 12 Å wide, and a Si vacancy's by 0.18 eV (about 5%) in one of 11 Å. The search for forms had one round unless the method says two, and it can miss a lower one, above all in a glass. After one round, a harder search put some charge over 0.1 eV lower in r²SCAN in 18 of 70 random defects, by 0.55 eV on average (19% of those formation energies) and up to 1.3. After two, a third round did so in 8 of 50 others, by 0.47 eV on average (23% of those formation energies) and up to 1.0. A state with fewer than two unpaired electrons had our DFT code's light search for lower electronic states, and its standard one lowered none of 180 such states. In 139 defects, VASP's r²SCAN levels on the same structures differed by 0.02 eV on average (0.8% of the first layer's HSE06 gap).", "conventions": "Edges, levels and orbitals count from each functional's own valence edge of Al₀.₂₅Ga₀.₇₅N, where that layer comes nearest to the defect. A formation energy has the Fermi level there, and exchanges atoms with N₂ molecules. Atoms keep their numbers in the clean stack. The near atoms' places count from the defect's centre, with z across the layers. Each is at its periodic image nearest that, so a bond may cross the cell's edge. An IAO charge is an atom's charge in our DFT code's intrinsic atomic orbitals. A distortion includes any shift of whole layers against each other, which so small a cell can exaggerate.", "the_site_in_the_clean_stack_in_HSE06": {"atoms": [{"atom": "N64", "bonds_angstrom": ["Al 1.900", "Ga 1.955", "Ga 1.956", "Ga 1.960"], "bond_angles_degrees": [108.2, 108.6, 109.4, 109.8, 110.2, 110.5], "iao_charge": -0.91}], "distances_between_its_neighbours_angstrom": [3.13, 3.16, 3.17, 3.17, 3.2, 3.21]}, "band_edges_eV": {"HSE06": {"Al₀.₂₅Ga₀.₇₅N": {"valence": 0.0, "conduction": 3.71}, "amorphous Al₂O₃": {"valence": -1.05, "conduction": 4.39}}, "HISS": {"Al₀.₂₅Ga₀.₇₅N": {"valence": 0.0, "conduction": 4.6}, "amorphous Al₂O₃": {"valence": -1.27, "conduction": 5.24}}, "TASK": {"Al₀.₂₅Ga₀.₇₅N": {"valence": 0.0, "conduction": 3.67}, "amorphous Al₂O₃": {"valence": -0.88, "conduction": 5.24}}, "r²SCAN": {"Al₀.₂₅Ga₀.₇₅N": {"valence": 0.0, "conduction": 2.89}, "amorphous Al₂O₃": {"valence": -0.77, "conduction": 3.6}}, "G₀W₀ from HSE06, in the bulk crystal, on HSE06's scale, with no like correction to the defect's levels": {"known_error": "G₀W₀'s edges aren't shown to be better than the hybrids'. It has no vertex terms or vibrations, its gap of Si is 1.41 eV, or 26% over the 1.12 measured at room temperature, and a start from r²SCAN made seven crystals' gaps 6 to 15% narrower.", "Al₀.₂₅Ga₀.₇₅N": {"valence": -0.83, "conduction": 3.65}}}, "lowest held charges as the Fermi level rises through the gap of Al₀.₂₅Ga₀.₇₅N": {"HSE06": ["+3", "+1", "0", "−1"], "HISS": ["+3", "+1", "0", "−1"], "TASK": ["+3", "+1", "0", "−1"], "r²SCAN": ["+3", "+1", "0"]}, "charge_transition_levels": [{"charges": "+3/+2", "eV": {"HSE06": 0.79, "HISS": 1.22, "TASK": 0.28, "r²SCAN": 0.16}, "against Al₀.₂₅Ga₀.₇₅N": {"in the gap": ["HSE06", "HISS", "TASK", "r²SCAN"]}, "in_HSE06": {"both_charges_can_be_the_lowest": false, "mass_weighted_distortion_angstrom_root_u": 4.1, "note": "The two charges differ in their bonds, so the distortion and any relaxation energy include that rebonding, which may have a barrier.", "from the edges of Al₀.₂₅Ga₀.₇₅N, eV": {"over_valence": 0.79, "under_conduction": 2.93}, "from the edges of amorphous Al₂O₃, eV": {"over_valence": 1.84, "under_conduction": 3.6}, "at the fixed atoms of charge +3": {"vertical_level_eV": 1.83, "relaxation_energy_eV": 1.04}, "at the fixed atoms of charge +2": {"vertical_level_eV": -0.28, "relaxation_energy_eV": 1.07}, "eV in a cell of twice the area": 0.73}}, {"charges": "+3/+1", "eV": {"HSE06": 0.69, "HISS": 1.13, "TASK": 0.13, "r²SCAN": 0.11}, "against Al₀.₂₅Ga₀.₇₅N": {"in the gap": ["HSE06", "HISS", "TASK", "r²SCAN"]}, "in_HSE06": {"both_charges_can_be_the_lowest": true, "mass_weighted_distortion_angstrom_root_u": 7.4, "note": "The two charges differ in their bonds, so the distortion and any relaxation energy include that rebonding, which may have a barrier.", "from the edges of Al₀.₂₅Ga₀.₇₅N, eV": {"over_valence": 0.69, "under_conduction": 3.02}, "from the edges of amorphous Al₂O₃, eV": {"over_valence": 1.74, "under_conduction": 3.7}, "eV in a cell of twice the area": 0.65}}, {"charges": "+2/+1", "eV": {"HSE06": 0.59, "HISS": 1.05, "TASK": -0.03, "r²SCAN": 0.05}, "against Al₀.₂₅Ga₀.₇₅N": {"in the gap": ["HSE06", "HISS", "r²SCAN"], "under the valence edge": ["TASK"]}, "in_HSE06": {"both_charges_can_be_the_lowest": false, "mass_weighted_distortion_angstrom_root_u": 3.4, "from the edges of Al₀.₂₅Ga₀.₇₅N, eV": {"over_valence": 0.59, "under_conduction": 3.12}, "from the edges of amorphous Al₂O₃, eV": {"over_valence": 1.64, "under_conduction": 3.79}, "at the fixed atoms of charge +2": {"vertical_level_eV": 1.63, "relaxation_energy_eV": 1.03}, "at the fixed atoms of charge +1": {"vertical_level_eV": -0.34, "relaxation_energy_eV": 0.93}, "eV in a cell of twice the area": 0.56}}, {"charges": "+1/0", "eV": {"HSE06": 3.27, "HISS": 3.8, "TASK": 2.85, "r²SCAN": 2.61}, "against Al₀.₂₅Ga₀.₇₅N": {"in the gap": ["HSE06", "HISS", "TASK", "r²SCAN"]}, "in_HSE06": {"both_charges_can_be_the_lowest": true, "mass_weighted_distortion_angstrom_root_u": 2.9, "from the edges of Al₀.₂₅Ga₀.₇₅N, eV": {"over_valence": 3.27, "under_conduction": 0.44}, "from the edges of amorphous Al₂O₃, eV": {"over_valence": 4.32, "under_conduction": 1.12}, "at the fixed atoms of charge +1": {"vertical_level_eV": 3.99, "relaxation_energy_eV": 0.72}, "at the fixed atoms of charge 0": {"vertical_level_eV": 2.4, "relaxation_energy_eV": 0.87}, "eV in a cell of twice the area": 3.28}}, {"charges": "0/−1", "eV": {"HSE06": 3.46, "HISS": 4.01, "TASK": 3.08, "r²SCAN": 2.9}, "against Al₀.₂₅Ga₀.₇₅N": {"in the gap": ["HSE06", "HISS", "TASK"], "over the conduction edge": ["r²SCAN"]}, "in_HSE06": {"both_charges_can_be_the_lowest": true, "mass_weighted_distortion_angstrom_root_u": 2.8, "from the edges of Al₀.₂₅Ga₀.₇₅N, eV": {"over_valence": 3.46, "under_conduction": 0.25}, "from the edges of amorphous Al₂O₃, eV": {"over_valence": 4.51, "under_conduction": 0.93}, "at the fixed atoms of charge 0": {"vertical_level_eV": 4.23, "relaxation_energy_eV": 0.77}, "at the fixed atoms of charge −1": {"vertical_level_eV": 2.63, "relaxation_energy_eV": 0.83}, "eV in a cell of twice the area": 3.46}}], "U = E(q+1) + E(q−1) − 2E(q), in eV, by q": {"+2": {"HSE06": -0.19, "HISS": -0.18, "TASK": -0.31, "r²SCAN": -0.12}, "+1": {"HSE06": 2.68, "HISS": 2.76, "TASK": 2.88, "r²SCAN": 2.56}, "0": {"HSE06": 0.19, "HISS": 0.2, "TASK": 0.23, "r²SCAN": 0.3}}, "charge_states": [{"charge": "+3", "formation_energy_eV": {"HSE06": -0.05, "HISS": -0.97, "r²SCAN": 1.9}, "in_HSE06": {"net_spin_moment_mu_B": 0, "atoms": [{"atom": "Al49", "bonds_angstrom": {"N33": 1.837, "N37": 1.838, "N34": 1.839, "N4": 2.122}, "bond_angles_degrees": [91.1, 95.0, 95.5, 118.6, 119.4, 120.7], "iao_charge": 1.13, "iao_charge_in_the_clean_stack": 1.08}, {"atom": "Ga82", "bonds_angstrom": {"N69": 1.861, "N68": 1.868, "N97": 1.87}, "bond_angles_degrees": [116.1, 117.7, 121.2], "iao_charge": 0.89, "iao_charge_in_the_clean_stack": 0.85}, {"atom": "Ga78", "bonds_angstrom": {"N63": 1.865, "N73": 1.866, "N93": 1.878}, "bond_angles_degrees": [118.1, 118.5, 118.7], "iao_charge": 0.89, "iao_charge_in_the_clean_stack": 0.85}, {"atom": "Ga79", "bonds_angstrom": {"N94": 1.865, "N74": 1.866, "N65": 1.867}, "bond_angles_degrees": [116.9, 117.2, 121.4], "iao_charge": 0.9, "iao_charge_in_the_clean_stack": 0.85}], "distances_across_the_defect_angstrom": {"Ga82–Ga79": 3.89, "Ga82–Ga78": 3.93, "Ga78–Ga79": 3.93, "Al49–Ga82": 4.08, "Al49–Ga79": 4.14, "Al49–Ga78": 4.16}, "new_bonds_angstrom": {"N4–Al49": 2.12}, "largest_move_of_a_host_atom_angstrom": {"within 5 Å": 0.76, "beyond": 0.21}, "localised_orbitals": [{"eV": 1.68, "spin": "both", "filling": 0.0, "share_on_the_near_atoms": 0.87, "largest_shares": {"Ga78": 0.17, "Ga82": 0.17, "Ga79": 0.16, "Al49": 0.04}}, {"eV": 4.0, "spin": "both", "filling": 0.0, "share_on_the_near_atoms": 0.65, "largest_shares": {"Ga79": 0.19, "Ga78": 0.13, "Ga82": 0.05, "N65": 0.05}}, {"eV": 4.08, "spin": "both", "filling": 0.0, "share_on_the_near_atoms": 0.63, "largest_shares": {"Ga82": 0.19, "Ga78": 0.11, "Ga79": 0.06, "N69": 0.04}}], "included_correction_for_periodic_images_eV": 0.93, "near_atoms_angstrom": {"Ga82": [2.16, 0.67, 0.76], "Ga78": [-0.54, -2.19, 0.82], "Ga79": [-1.62, 1.59, 0.8], "Al49": [0.02, 0.01, -2.66], "N34": [-1.29, 1.29, -2.48], "N33": [-0.44, -1.76, -2.54], "N37": [1.78, 0.54, -2.57], "N97": [1.77, 0.58, 2.59], "N63": [0.89, -3.06, 0.01], "N94": [-1.32, 1.28, 2.61], "N69": [2.17, 2.36, 0.0], "N65": [-0.84, 3.12, 0.06], "N68": [3.14, -0.74, 0.02], "N73": [-2.23, -2.33, 0.05], "N74": [-3.13, 0.8, 0.04], "Ga109": [0.01, 0.01, 3.24], "N93": [-0.42, -1.82, 2.66], "N4": [0.07, 0.05, -4.78]}}, "change of HSE06's formation energy in a cell of twice the area, eV": 0.08}, {"charge": "+2", "formation_energy_eV": {"HSE06": 0.74, "HISS": 0.26, "r²SCAN": 2.06}, "in_HSE06": {"net_spin_moment_mu_B": 1, "atoms": [{"atom": "Al49", "bonds_angstrom": {"N34": 1.831, "N33": 1.832, "N37": 1.833}, "bond_angles_degrees": [117.6, 118.6, 119.4], "iao_charge": 1.07, "iao_charge_in_the_clean_stack": 1.08}, {"atom": "Ga82", "bonds_angstrom": {"N69": 1.896, "N97": 1.898, "N68": 1.902}, "bond_angles_degrees": [112.6, 114.1, 116.3], "iao_charge": 0.77, "iao_charge_in_the_clean_stack": 0.85}, {"atom": "Ga78", "bonds_angstrom": {"N63": 1.896, "N73": 1.899, "N93": 1.91}, "bond_angles_degrees": [114.3, 114.4, 114.9], "iao_charge": 0.77, "iao_charge_in_the_clean_stack": 0.85}, {"atom": "Ga79", "bonds_angstrom": {"N94": 1.891, "N74": 1.896, "N65": 1.897}, "bond_angles_degrees": [113.7, 113.9, 117.0], "iao_charge": 0.78, "iao_charge_in_the_clean_stack": 0.85}], "distances_across_the_defect_angstrom": {"Ga82–Ga79": 3.52, "Ga82–Ga78": 3.56, "Ga78–Ga79": 3.56, "Al49–Ga82": 3.61, "Al49–Ga79": 3.67, "Al49–Ga78": 3.68}, "largest_move_of_a_host_atom_angstrom": {"within 5 Å": 0.4, "beyond": 0.06}, "hirshfeld_spins": {"Ga82": 0.16, "Ga78": 0.16, "Ga79": 0.15, "Al49": 0.1}, "hyperfine_couplings_MHz": [{"atom": "Ga82", "isotope": "Ga-69", "isotropic": 83.7, "principal_values": [52.2, 52.4, 146.4]}, {"atom": "Ga78", "isotope": "Ga-69", "isotropic": 83.9, "principal_values": [53.1, 53.4, 145.2]}, {"atom": "Ga79", "isotope": "Ga-69", "isotropic": 64.4, "principal_values": [35.8, 35.8, 121.7]}, {"atom": "Al49", "isotope": "Al-27", "isotropic": -3.5, "principal_values": [-8.0, -8.0, 5.7]}], "localised_orbitals": [{"eV": -0.03, "spin": "up", "filling": 1.0, "share_on_the_near_atoms": 0.84, "largest_shares": {"Ga82": 0.15, "Ga78": 0.14, "Ga79": 0.14, "Al49": 0.08}}, {"eV": 1.42, "spin": "down", "filling": 0.0, "share_on_the_near_atoms": 0.87, "largest_shares": {"Ga82": 0.16, "Ga78": 0.16, "Ga79": 0.15, "Al49": 0.09}}, {"eV": 3.5, "spin": "up", "filling": 0.0, "share_on_the_near_atoms": 0.68, "largest_shares": {"Ga78": 0.21, "Ga82": 0.15, "N73": 0.05, "N69": 0.05}}, {"eV": 3.67, "spin": "up", "filling": 0.0, "share_on_the_near_atoms": 0.8, "largest_shares": {"Ga79": 0.28, "Ga82": 0.13, "Ga78": 0.07, "N74": 0.06}}], "included_correction_for_periodic_images_eV": 0.43, "near_atoms_angstrom": {"Ga82": [1.95, 0.6, 0.7], "Ga78": [-0.49, -1.98, 0.76], "Ga79": [-1.47, 1.44, 0.74], "Al49": [0.02, 0.01, -2.3], "N34": [-1.28, 1.28, -2.48], "N33": [-0.43, -1.75, -2.53], "N37": [1.76, 0.53, -2.56], "N63": [0.88, -3.05, 0.01], "N97": [1.77, 0.59, 2.59], "N94": [-1.32, 1.28, 2.62], "N69": [2.17, 2.36, 0.01], "N68": [3.13, -0.73, 0.02], "N65": [-0.84, 3.1, 0.06], "N74": [-3.11, 0.8, 0.05], "N73": [-2.22, -2.32, 0.05], "Ga109": [0.01, 0.02, 3.24], "N93": [-0.41, -1.81, 2.66]}}, "change of HSE06's formation energy in a cell of twice the area, eV": 0.03}, {"charge": "+1", "formation_energy_eV": {"HSE06": 1.33, "HISS": 1.3, "r²SCAN": 2.11}, "in_HSE06": {"net_spin_moment_mu_B": 0, "atoms": [{"atom": "Al49", "bonds_angstrom": {"N34": 1.853, "N33": 1.856, "N37": 1.857}, "bond_angles_degrees": [113.6, 114.7, 115.0], "iao_charge": 1.0, "iao_charge_in_the_clean_stack": 1.08}, {"atom": "Ga82", "bonds_angstrom": {"N97": 1.935, "N69": 1.939, "N68": 1.946}, "bond_angles_degrees": [107.9, 109.4, 110.9], "iao_charge": 0.67, "iao_charge_in_the_clean_stack": 0.85}, {"atom": "Ga78", "bonds_angstrom": {"N63": 1.935, "N73": 1.94, "N93": 1.951}, "bond_angles_degrees": [109.5, 109.6, 110.0], "iao_charge": 0.68, "iao_charge_in_the_clean_stack": 0.85}, {"atom": "Ga79", "bonds_angstrom": {"N94": 1.926, "N74": 1.935, "N65": 1.937}, "bond_angles_degrees": [109.3, 109.3, 111.9], "iao_charge": 0.69, "iao_charge_in_the_clean_stack": 0.85}], "distances_across_the_defect_angstrom": {"Ga82–Ga79": 3.19, "Ga82–Ga78": 3.22, "Ga78–Ga79": 3.23, "Al49–Ga82": 3.26, "Al49–Ga79": 3.32, "Al49–Ga78": 3.33}, "largest_move_of_a_host_atom_angstrom": {"within 5 Å": 0.16, "beyond": 0.02}, "localised_orbitals": [{"eV": -0.08, "spin": "both", "filling": 1.0, "share_on_the_near_atoms": 0.8, "largest_shares": {"Ga82": 0.13, "Ga78": 0.12, "Ga79": 0.12, "Al49": 0.09}}, {"eV": 3.74, "spin": "both", "filling": 0.0, "share_on_the_near_atoms": 0.7, "largest_shares": {"Ga78": 0.21, "Ga82": 0.14, "N73": 0.05, "Ga79": 0.05}}, {"eV": 3.9, "spin": "both", "filling": 0.0, "share_on_the_near_atoms": 0.8, "largest_shares": {"Ga79": 0.26, "Ga82": 0.13, "Ga78": 0.08, "N74": 0.06}}, {"eV": 4.23, "spin": "both", "filling": 0.0, "share_on_the_near_atoms": 0.55, "largest_shares": {"Al49": 0.19, "Ga78": 0.06, "Ga82": 0.05, "Ga79": 0.05}}], "included_correction_for_periodic_images_eV": 0.11, "near_atoms_angstrom": {"Ga82": [1.76, 0.55, 0.65], "Ga78": [-0.45, -1.8, 0.7], "Ga79": [-1.33, 1.31, 0.68], "Al49": [0.02, 0.01, -2.06], "N34": [-1.27, 1.27, -2.47], "N33": [-0.43, -1.73, -2.51], "N37": [1.74, 0.53, -2.54], "N63": [0.87, -3.04, 0.02], "N97": [1.76, 0.58, 2.58], "N69": [2.16, 2.34, 0.02], "N94": [-1.31, 1.28, 2.61], "N68": [3.11, -0.72, 0.03], "N65": [-0.84, 3.08, 0.07], "N74": [-3.09, 0.8, 0.06], "N73": [-2.21, -2.31, 0.07], "N93": [-0.41, -1.8, 2.65], "Ga109": [0.01, 0.02, 3.25]}}, "change of HSE06's formation energy in a cell of twice the area, eV": -0.01}, {"charge": "0", "formation_energy_eV": {"HSE06": 4.6, "HISS": 5.11, "r²SCAN": 4.72}, "in_HSE06": {"net_spin_moment_mu_B": 1, "atoms": [{"atom": "Al49", "bonds_angstrom": {"N37": 1.88, "N34": 1.887, "N33": 1.897}, "bond_angles_degrees": [108.2, 112.0, 112.8], "iao_charge": 0.92, "iao_charge_in_the_clean_stack": 1.08}, {"atom": "Ga82", "bonds_angstrom": {"N69": 1.966, "N68": 1.977, "N97": 2.004}, "bond_angles_degrees": [104.5, 104.7, 111.3], "iao_charge": 0.55, "iao_charge_in_the_clean_stack": 0.85}, {"atom": "Ga78", "bonds_angstrom": {"N73": 1.96, "N93": 1.985, "N63": 2.003}, "bond_angles_degrees": [104.4, 105.6, 111.1], "iao_charge": 0.58, "iao_charge_in_the_clean_stack": 0.85}, {"atom": "Ga79", "bonds_angstrom": {"N94": 1.95, "N74": 1.958, "N65": 2.01}, "bond_angles_degrees": [103.9, 107.5, 109.3], "iao_charge": 0.62, "iao_charge_in_the_clean_stack": 0.85}], "distances_across_the_defect_angstrom": {"Ga78–Ga79": 2.95, "Al49–Ga82": 2.98, "Ga82–Ga79": 3.1, "Al49–Ga79": 3.17, "Ga82–Ga78": 3.2, "Al49–Ga78": 3.23}, "largest_move_of_a_host_atom_angstrom": {"within 5 Å": 0.15, "beyond": 0.03}, "hirshfeld_spins": {"Ga82": 0.2, "Ga78": 0.16, "Al49": 0.1, "Ga79": 0.1}, "hyperfine_couplings_MHz": [{"atom": "Ga82", "isotope": "Ga-69", "isotropic": 1345.3, "principal_values": [1295.6, 1298.4, 1441.8]}, {"atom": "Ga78", "isotope": "Ga-69", "isotropic": 1058.0, "principal_values": [1018.2, 1020.8, 1135.0]}, {"atom": "Ga79", "isotope": "Ga-69", "isotropic": 325.0, "principal_values": [299.6, 303.8, 371.6]}, {"atom": "Al49", "isotope": "Al-27", "isotropic": 92.2, "principal_values": [83.0, 84.5, 109.3]}], "localised_orbitals": [{"eV": -0.11, "spin": "up", "filling": 1.0, "share_on_the_near_atoms": 0.62, "largest_shares": {"Ga82": 0.08, "Ga78": 0.08, "Ga79": 0.08, "Al49": 0.07}}, {"eV": 0.21, "spin": "down", "filling": 1.0, "share_on_the_near_atoms": 0.79, "largest_shares": {"Ga79": 0.13, "Ga78": 0.12, "Ga82": 0.11, "Al49": 0.09}}, {"eV": 2.7, "spin": "up", "filling": 1.0, "share_on_the_near_atoms": 0.86, "largest_shares": {"Ga82": 0.19, "Ga78": 0.16, "Ga79": 0.11, "Al49": 0.1}}, {"eV": 4.03, "spin": "down", "filling": 0.0, "share_on_the_near_atoms": 0.75, "largest_shares": {"Ga82": 0.17, "Ga78": 0.15, "Ga79": 0.08, "Al49": 0.08}}, {"eV": 4.3, "spin": "up", "filling": 0.0, "share_on_the_near_atoms": 0.62, "largest_shares": {"Ga79": 0.17, "Ga78": 0.12, "Ga82": 0.06, "N63": 0.05}}, {"eV": 4.41, "spin": "down", "filling": 0.0, "share_on_the_near_atoms": 0.56, "largest_shares": {"Ga79": 0.16, "Ga78": 0.08, "Ga82": 0.06, "Al49": 0.05}}], "included_correction_for_periodic_images_eV": 0.0, "near_atoms_angstrom": {"Ga82": [1.72, 0.56, 0.52], "Ga79": [-1.32, 1.15, 0.69], "Ga78": [-0.55, -1.69, 0.72], "Al49": [0.1, 0.05, -1.93], "N34": [-1.25, 1.26, -2.45], "N33": [-0.41, -1.69, -2.47], "N63": [0.82, -2.99, 0.05], "N97": [1.73, 0.58, 2.53], "N65": [-0.84, 3.01, 0.09], "N37": [1.79, 0.55, -2.59], "N94": [-1.33, 1.27, 2.63], "N68": [3.14, -0.72, 0.02], "Ga109": [0.01, 0.01, 3.24], "N74": [-3.14, 0.79, 0.06], "N69": [2.2, 2.4, 0.01], "N73": [-2.27, -2.37, 0.07], "N93": [-0.43, -1.82, 2.69]}}, "change of HSE06's formation energy in a cell of twice the area, eV": 0.0, "higher_forms_without_the_electronic_search": {"r²SCAN": [{"eV_higher": 0.11, "net_spin_moment_mu_B": 1}]}}, {"charge": "−1", "formation_energy_eV": {"HSE06": 8.06, "HISS": 9.11, "r²SCAN": 7.62}, "in_HSE06": {"net_spin_moment_mu_B": 0, "atoms": [{"atom": "Al49", "bonds_angstrom": {"N37": 1.901, "N34": 1.929, "N33": 1.944, "Ga82": 2.696}, "bond_angles_degrees": [80.5, 102.6, 110.7, 111.4, 123.2, 125.4], "iao_charge": 0.83, "iao_charge_in_the_clean_stack": 1.08}, {"atom": "Ga82", "bonds_angstrom": {"N69": 2.002, "N68": 2.013, "N97": 2.104, "Al49": 2.696}, "bond_angles_degrees": [98.5, 98.9, 99.8, 100.1, 110.5, 147.0], "iao_charge": 0.45, "iao_charge_in_the_clean_stack": 0.85}, {"atom": "Ga78", "bonds_angstrom": {"N73": 1.981, "N93": 2.019, "N63": 2.085, "Ga79": 2.686}, "bond_angles_degrees": [99.0, 99.6, 100.4, 101.4, 111.5, 143.7], "iao_charge": 0.51, "iao_charge_in_the_clean_stack": 0.85}, {"atom": "Ga79", "bonds_angstrom": {"N94": 1.971, "N74": 1.976, "N65": 2.11, "Ga78": 2.686}, "bond_angles_degrees": [97.3, 98.1, 99.3, 103.1, 110.2, 146.5], "iao_charge": 0.55, "iao_charge_in_the_clean_stack": 0.85}], "distances_across_the_defect_angstrom": {"Ga78–Ga79": 2.69, "Al49–Ga82": 2.7, "Ga82–Ga79": 3.06, "Al49–Ga79": 3.14, "Ga82–Ga78": 3.15, "Al49–Ga78": 3.2}, "new_bonds_angstrom": {"Al49–Ga82": 2.7, "Ga78–Ga79": 2.69}, "largest_move_of_a_host_atom_angstrom": {"within 5 Å": 0.3, "beyond": 0.06}, "localised_orbitals": [{"eV": 0.26, "spin": "both", "filling": 1.0, "share_on_the_near_atoms": 0.69, "largest_shares": {"Ga79": 0.09, "Ga78": 0.09, "Ga82": 0.09, "Al49": 0.07}}, {"eV": 2.92, "spin": "both", "filling": 1.0, "share_on_the_near_atoms": 0.86, "largest_shares": {"Ga82": 0.18, "Ga78": 0.14, "Al49": 0.12, "Ga79": 0.11}}, {"eV": 4.97, "spin": "both", "filling": 0.0, "share_on_the_near_atoms": 0.44, "largest_shares": {"Ga79": 0.09, "Ga78": 0.08, "Ga82": 0.05, "Al49": 0.04}}, {"eV": 5.41, "spin": "both", "filling": 0.0, "share_on_the_near_atoms": 0.39, "largest_shares": {"Al49": 0.09, "Ga82": 0.06, "Ga78": 0.04, "Ga79": 0.04}}], "included_correction_for_periodic_images_eV": 0.1, "near_atoms_angstrom": {"Ga82": [1.66, 0.54, 0.38], "Ga79": [-1.35, 1.0, 0.73], "Al49": [0.2, 0.08, -1.84], "Ga78": [-0.64, -1.59, 0.76], "N34": [-1.22, 1.24, -2.44], "N33": [-0.4, -1.67, -2.46], "N63": [0.79, -2.95, 0.07], "N97": [1.7, 0.57, 2.48], "N65": [-0.85, 2.96, 0.11], "Ga109": [-0.01, 0.0, 3.23], "N68": [3.17, -0.73, 0.01], "N94": [-1.36, 1.28, 2.68], "N37": [1.85, 0.57, -2.65], "N69": [2.21, 2.42, 0.0], "N74": [-3.19, 0.78, 0.06], "N73": [-2.31, -2.4, 0.07], "N93": [-0.46, -1.84, 2.75]}}, "change of HSE06's formation energy in a cell of twice the area, eV": 0.0, "higher_forms_without_the_electronic_search": {"r²SCAN": [{"eV_higher": 0.19, "net_spin_moment_mu_B": 0, "new_bonds_angstrom": {"Al49–Ga79": 2.73, "Ga78–Ga82": 2.67}}]}}], "HSE06's levels beyond that range, without the electronic search, eV": {"−1/−2": 4.56}, "charges_tried_and_not_held": {"r²SCAN": {"−4": "an electron lay in the stack's own empty states, wholly or in part"}}, "agreement_of_the_functionals": {"formation_energies_of_one_sign": "4 of 5"}, "run_times": ["r²SCAN relaxation in our DFT code, 38 runs (284 to 285 atoms): 55 to 1,619 s each on 16 vCPUs (AMD EPYC, AMD EPYC 9755, Intel Xeon, Intel Xeon 6975P-C).", "search of the defect's forms with the learned potential PET-MAD, 2 runs (284 atoms): 282 to 423 s each on 16 vCPUs (AMD EPYC, Intel Xeon).", "r²SCAN single point with a search for lower states in our DFT code, 6 runs (284 to 285 atoms): 111 to 483 s each on 16 vCPUs (AMD EPYC, Intel Xeon).", "r²SCAN rough single points on the proposed forms in our DFT code, 8 runs (284 atoms): 79 to 305 s each on 16 vCPUs (AMD EPYC, Intel Xeon).", "relaxations with a learned potential, and not DFT, 10 runs (284 atoms): 5 to 16 s each on one shared H100.", "HSE06 relaxation in our DFT code, 4 runs (284 to 285 atoms): 322 to 659 s each on 16 vCPUs (AMD EPYC, AMD EPYC 9755, Intel Xeon).", "HSE06 single point with a search for lower states in our DFT code (285 atoms): 36 s on one H200.", "HSE06 relaxation in our DFT code, 3 runs (284 atoms): 389 to 2,264 s each on 32 vCPUs (AMD EPYC, AMD EPYC 9755, Intel Xeon).", "HSE06 single point with a search for lower states in our DFT code, 13 runs (284 atoms): 609 to 1,886 s each on 32 vCPUs (AMD EPYC, Intel Xeon).", "HISS single point with a search for lower states in our DFT code, 5 runs (284 atoms): 652 to 823 s each on 32 vCPUs (AMD EPYC).", "HISS single point with a search for lower states in our DFT code (285 atoms): 59 s on one H200.", "TASK single point with a search for lower states in our DFT code, 6 runs (284 to 285 atoms): 141 to 1,007 s each on 16 vCPUs (AMD EPYC, Intel Xeon).", "HSE06 relaxation in our DFT code (570 atoms): 31 s on one H200.", "HSE06 relaxation in our DFT code, 5 runs (569 atoms): 32 to 76 s each on one H100."]}